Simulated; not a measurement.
{"material": "amorphous SiO₂/largely crystalline HfO₂ with an oxide layer of 50% Rb and 50% Ta", "family": "dipole layers between amorphous silica and largely crystalline hafnia", "design": {"dopant": "Rb", "codopant": "Ta", "share": 50}, "added_cations_1e14_per_cm2": {"Rb": 3.63, "Ta": 3.63}, "method": "Learned potentials made this structure. NEP89 quenched the two films, and PET-MAD relaxed them, and then, with every mass set to 25 u, melted the middle of the stack at 5000 K, held it at 3200 K for 4.5 ps, cooled it to 1400 K in 9 ps and then to 100 K, and relaxed it. r²SCAN at 500 eV (PAW, Γ point, dipole correction) then relaxed it for up to 12 steps, towards 0.12 eV/Å. Atoms tagged 0 stayed where the potentials put them, and those tagged 2 moved as one body. The undoped stacks' and crystalline oxides' values were calculated beforehand in the DFT code, with the same PAW files. A threshold shift is the vacuum step of a blank, which is the same stack with a layer of HfO₂, less this stack's.", "check_against_measurements": "This method missed its check: for six elements, differences between mean shifts were 0.32 V off, where 0.25 was allowed and predicting no change gives 0.44. That supports a large change's direction, and not its size. The other quantities are unchecked. No measured shift was compared for Rb.", "limits": "There is no silicon channel, gate metal or fixed charge, and the layer was put at the interface by hand. The potentials have no explicit long-range electrostatics. PET-MAD's energies favour large dipoles more than r²SCAN's do, so it probably exaggerates differences between layers. The slab's free faces can set its gap. The melt's height is fixed by an assumed volume for each oxide, which the added thickness mostly repeats.", "note": "This is one small glass. Its step scatters from glass to glass by 0.6 to 1.2 V, depending on the layer, so only the mean of many is a prediction. A state's shares are as the DFT code divides it among the atoms, and another division would give other shares.", "zero_of_the_shifts": "The blank only adds HfO₂ to HfO₂, which should shift nothing, yet its vacuum step lies 0.26 ± 0.05 V from that of the stack with no layer, for an unknown cause. So the zero of these shifts is unsure by about that much, and those from the blank were mostly more negative than the measured ones.", "threshold_shift_of_all_cells_V": {"mean": -1.18, "standard_error": 0.084, "cells": 128, "mean_from_the_stack_with_no_layer": -0.916}, "r2SCAN": {"vacuum_step_hafnia_less_silica_eV": 0.266, "slab_gap_eV": 3.531, "highest_filled_state_shares": {"Si": 0.0, "O": 0.94, "Hf": 0.03, "Rb": 0.0, "Ta": 0.02}, "lowest_empty_state_shares": {"Si": 0.32, "O": 0.65, "Hf": 0.0, "Rb": 0.03, "Ta": 0.0}, "threshold_shift_V": -2.098, "largest_force_left_eV_per_angstrom": 0.091, "dopants": {"Rb": {"effective_coordination_number": 5.37, "oxygen_bond_angstrom": 2.974, "share_of_its_oxygens_on_Si": 0.52, "share_of_its_oxygens_on_Hf": 0.3}, "Ta": {"effective_coordination_number": 4.86, "oxygen_bond_angstrom": 1.934, "share_of_its_oxygens_on_Si": 0.17, "share_of_its_oxygens_on_Hf": 0.56}}, "Si_O_Si_bridges": 46, "oxygens_on_one_Si": 4, "O_O_bonds": 0}, "structure_from_the_learned_potentials": {"cell_angstrom": [10.5, 10.5, 30.0], "elements": "Si O O O O Si O Si O O O O O O O O Si O O O O Si Si O Si Si Si Si O O O O O O O O O Si O O O Si Si O O O Si O Si Si Si Si O O Si O O O O O O O Si Si O O Si Si O Si O O Hf O O O Hf O O Hf O Hf Hf Hf O O O Hf Hf Hf O O O O O O O O O O O Hf O Hf Hf O O O Hf Hf O Hf O Hf O O O O O Hf Hf O O O O O Hf O O O O Hf Hf O Hf O O O O O O O Hf Hf O O O Rb O Rb Ta O O O Ta O O O Rb Rb Ta Ta O O", "tags": "11111001100110100000000001110111011111111100100110011011011010110000000121211111112121121212121212212222112111111121222221222111221221112222122211111111111111111111", "positions_angstrom": [[1.448, 9.945, 13.248], [3.654, 4.279, 13.027], [8.328, 1.394, 14.041], [4.677, 7.596, 16.169], [4.208, 0.187, 10.506], [8.188, 0.898, 6.914], [1.486, 5.811, 5.265], [2.892, 1.006, 11.037], [1.532, 7.68, 10.401], [5.612, 6.841, 7.262], [10.018, 4.666, 8.525], [7.886, 3.018, 10.039], [9.676, 5.194, 13.417], [2.063, 1.444, 7.885], [9.3, 8.974, 10.184], [3.98, 1.221, 5.937], [5.26, 0.381, 6.507], [0.76, 6.857, 7.581], [5.217, 0.581, 8.108], [10.128, 4.132, 6.018], [8.543, 2.496, 7.241], [6.962, 6.324, 8.06], [1.515, 7.2, 6.174], [6.756, 0.891, 6.102], [4.861, 9.972, 9.216], [2.182, 6.23, 10.883], [9.443, 2.527, 10.459], [9.675, 1.444, 13.269], [9.312, 0.175, 5.94], [3.212, 2.621, 10.993], [7.756, 5.105, 11.657], [3.113, 6.677, 14.41], [3.102, 7.544, 6.388], [0.557, 8.969, 12.268], [6.583, 4.274, 19.304], [2.492, 0.531, 12.516], [6.377, 9.454, 9.857], [0.027, 4.073, 14.253], [1.712, 0.298, 10.158], [10.296, 1.763, 9.272], [6.563, 5.4, 9.352], [3.993, 4.034, 11.453], [1.259, 4.335, 5.979], [4.125, 8.691, 8.523], [1.456, 5.26, 9.864], [7.865, 5.227, 7.195], [2.407, 1.551, 6.255], [9.773, 6.708, 11.284], [9.38, 5.232, 11.829], [0.943, 5.465, 8.402], [9.067, 4.085, 7.274], [7.906, 9.139, 9.242], [5.565, 3.713, 11.136], [0.387, 9.993, 7.804], [0.018, 8.131, 11.004], [0.17, 2.742, 13.378], [1.448, 0.438, 5.559], [9.366, 1.391, 11.622], [1.536, 4.559, 14.59], [7.754, 7.709, 8.493], [10.018, 3.93, 11.085], [8.077, 10.421, 8.259], [6.948, 4.31, 10.495], [2.591, 5.396, 13.685], [0.643, 8.482, 5.622], [5.111, 9.277, 6.183], [0.287, 9.986, 6.181], [4.492, 8.036, 7.066], [2.027, 2.975, 5.521], [0.948, 0.635, 8.806], [1.867, 4.512, 7.482], [1.721, 5.93, 12.385], [8.429, 9.721, 23.196], [9.143, 4.959, 19.042], [4.548, 9.714, 24.682], [5.942, 2.586, 20.918], [10.153, 0.841, 20.591], [2.658, 6.496, 17.207], [8.77, 0.702, 19.173], [2.33, 6.288, 19.293], [6.306, 8.033, 19.141], [4.902, 7.962, 20.657], [0.594, 0.96, 24.293], [2.314, 9.721, 19.19], [7.314, 0.972, 22.913], [8.734, 6.242, 21.109], [6.26, 0.865, 19.004], [5.846, 0.967, 24.307], [7.391, 6.195, 19.279], [3.186, 6.206, 23.202], [3.449, 9.796, 21.008], [1.74, 9.708, 24.721], [5.999, 6.2, 20.804], [4.549, 6.209, 24.684], [3.477, 6.136, 21.057], [1.741, 6.205, 24.721], [8.687, 8.626, 16.473], [6.994, 6.221, 24.735], [1.744, 2.706, 24.72], [0.834, 6.304, 20.82], [4.599, 4.465, 22.719], [0.597, 7.958, 24.298], [4.595, 0.962, 22.721], [0.596, 4.458, 24.297], [2.026, 2.542, 19.185], [5.985, 9.756, 20.956], [4.552, 2.717, 24.676], [8.709, 2.733, 21.007], [7.486, 2.483, 19.427], [10.128, 7.934, 20.625], [4.624, 4.561, 15.84], [4.794, 0.967, 20.559], [6.495, 6.007, 17.464], [10.213, 4.593, 20.672], [9.842, 0.972, 22.709], [3.41, 2.85, 20.871], [9.846, 7.966, 22.714], [4.599, 7.957, 22.724], [9.799, 9.721, 24.667], [5.845, 4.468, 24.309], [8.432, 6.221, 23.202], [3.505, 7.979, 19.248], [7.317, 7.969, 22.916], [6.994, 2.719, 24.729], [6.991, 9.719, 24.726], [8.704, 9.601, 21.101], [4.945, 4.415, 20.597], [9.77, 5.912, 16.832], [2.068, 0.958, 22.905], [9.8, 6.216, 24.675], [8.743, 2.876, 17.821], [8.43, 2.722, 23.198], [3.185, 9.708, 23.204], [1.122, 4.568, 19.028], [7.397, 9.676, 19.518], [0.774, 9.614, 20.764], [9.843, 4.469, 22.713], [2.072, 7.956, 22.912], [7.316, 4.474, 22.918], [2.068, 4.457, 22.907], [0.973, 0.817, 18.986], [9.802, 2.717, 24.669], [5.847, 7.965, 24.311], [3.184, 2.709, 23.198], [0.241, 0.32, 13.854], [2.445, 9.297, 14.315], [1.15, 2.871, 17.323], [6.466, 0.948, 12.264], [3.468, 1.029, 18.991], [3.264, 2.067, 15.585], [2.806, 8.094, 15.882], [3.688, 5.52, 10.774], [3.956, 4.933, 18.798], [8.842, 7.917, 19.022], [10.02, 7.699, 17.217], [9.747, 3.721, 15.591], [0.892, 7.967, 18.789], [0.843, 8.015, 15.951], [9.657, 0.692, 16.417], [7.298, 6.686, 14.859], [10.119, 4.043, 17.446], [4.645, 5.852, 17.046], [0.675, 2.676, 20.678], [2.739, 9.484, 17.167]]}, "structure_after_r2SCAN": {"cell_angstrom": [10.5, 10.5, 30.0], "elements": "Si O O O O Si O Si O O O O O O O O Si O O O O Si Si O Si Si Si Si O O O O O O O O O Si O O O Si Si O O O Si O Si Si Si Si O O Si O O O O O O O Si Si O O Si Si O Si O O Hf O O O Hf O O Hf O Hf Hf Hf O O O Hf Hf Hf O O O O O O O O O O O Hf O Hf Hf O O O Hf Hf O Hf O Hf O O O O O Hf Hf O O O O O Hf O O O O Hf Hf O Hf O O O O O O O Hf Hf O O O Rb O Rb Ta O O O Ta O O O Rb Rb Ta Ta O O", "tags": "11111001100110100000000001110111011111111100100110011011011010110000000121211111112121121212121212212222112111111121222221222111221221112222122211111111111111111111", "positions_angstrom": [[1.334, 9.892, 13.36], [3.61, 4.291, 13.14], [8.195, 1.306, 14.083], [4.311, 7.525, 16.476], [4.181, 0.163, 10.505], [8.188, 0.898, 6.914], [1.486, 5.811, 5.265], [2.859, 0.932, 11.112], [1.498, 7.657, 10.514], [5.612, 6.841, 7.262], [10.018, 4.666, 8.525], [7.861, 3.023, 10.042], [9.576, 5.2, 13.5], [2.063, 1.444, 7.885], [9.276, 8.95, 10.208], [3.98, 1.221, 5.937], [5.26, 0.381, 6.507], [0.76, 6.857, 7.581], [5.217, 0.581, 8.108], [10.128, 4.132, 6.018], [8.543, 2.496, 7.241], [6.962, 6.324, 8.06], [1.515, 7.2, 6.174], [6.756, 0.891, 6.102], [4.861, 9.972, 9.216], [2.12, 6.183, 10.973], [9.408, 2.521, 10.5], [9.55, 1.428, 13.332], [9.312, 0.175, 5.94], [3.192, 2.553, 11.159], [7.708, 5.079, 11.686], [2.884, 6.669, 14.548], [3.102, 7.544, 6.388], [0.438, 8.927, 12.368], [6.201, 4.181, 19.568], [2.461, 0.351, 12.557], [6.368, 9.452, 9.85], [-0.126, 4.088, 14.408], [1.697, 0.287, 10.163], [10.283, 1.753, 9.307], [6.557, 5.392, 9.352], [3.952, 4.011, 11.571], [1.259, 4.335, 5.979], [4.125, 8.691, 8.523], [1.441, 5.274, 9.865], [7.865, 5.227, 7.195], [2.407, 1.551, 6.255], [9.721, 6.674, 11.326], [9.326, 5.209, 11.903], [0.943, 5.465, 8.402], [9.067, 4.085, 7.274], [7.903, 9.138, 9.254], [5.518, 3.718, 11.173], [0.387, 9.993, 7.804], [-0.035, 8.097, 11.08], [-0.042, 2.763, 13.52], [1.448, 0.438, 5.559], [9.308, 1.398, 11.67], [1.423, 4.484, 14.672], [7.754, 7.709, 8.493], [9.985, 3.923, 11.133], [8.077, 10.421, 8.259], [6.906, 4.299, 10.516], [2.479, 5.36, 13.802], [0.643, 8.482, 5.622], [5.111, 9.277, 6.183], [0.287, 9.986, 6.181], [4.492, 8.036, 7.066], [2.027, 2.975, 5.521], [0.948, 0.635, 8.806], [1.867, 4.512, 7.482], [1.63, 5.829, 12.449], [8.072, 9.618, 23.48], [8.747, 4.74, 19.344], [4.191, 9.612, 24.966], [5.611, 2.491, 21.193], [9.794, 0.747, 20.874], [2.318, 6.394, 17.456], [8.429, 0.628, 19.437], [1.978, 6.182, 19.566], [5.962, 7.934, 19.443], [4.547, 7.87, 20.943], [0.237, 0.857, 24.577], [1.962, 9.628, 19.477], [6.956, 0.87, 23.197], [8.384, 6.134, 21.376], [5.922, 0.784, 19.297], [5.488, 0.864, 24.591], [7.034, 6.091, 19.583], [2.829, 6.103, 23.486], [3.104, 9.693, 21.282], [1.382, 9.605, 25.005], [5.644, 6.098, 21.092], [4.191, 6.106, 24.968], [3.117, 6.027, 21.325], [1.383, 6.102, 25.005], [8.413, 8.615, 16.762], [6.636, 6.118, 25.019], [1.386, 2.603, 25.004], [0.479, 6.209, 21.078], [4.241, 4.362, 23.003], [0.239, 7.855, 24.582], [4.237, 0.86, 23.005], [0.238, 4.355, 24.58], [1.665, 2.437, 19.46], [5.639, 9.668, 21.236], [4.194, 2.614, 24.96], [8.359, 2.622, 21.277], [7.148, 2.412, 19.682], [9.77, 7.836, 20.912], [4.285, 4.511, 16.069], [4.453, 0.878, 20.842], [6.131, 5.925, 17.757], [9.86, 4.486, 20.961], [9.484, 0.869, 22.993], [3.06, 2.749, 21.136], [9.488, 7.863, 22.998], [4.241, 7.854, 23.008], [9.441, 9.618, 24.951], [5.488, 4.365, 24.593], [8.074, 6.118, 23.486], [3.147, 7.878, 19.525], [6.959, 7.866, 23.2], [6.637, 2.616, 25.013], [6.634, 9.616, 25.01], [8.356, 9.509, 21.37], [4.588, 4.311, 20.882], [9.279, 5.843, 17.195], [1.71, 0.855, 23.189], [9.442, 6.113, 24.959], [8.349, 2.774, 17.931], [8.072, 2.619, 23.482], [2.827, 9.606, 23.488], [0.743, 4.472, 19.271], [7.044, 9.592, 19.798], [0.429, 9.509, 21.032], [9.486, 4.366, 22.997], [1.715, 7.853, 23.196], [6.959, 4.372, 23.202], [1.711, 4.354, 23.191], [0.618, 0.72, 19.269], [9.444, 2.614, 24.953], [5.49, 7.862, 24.595], [2.827, 2.606, 23.482], [0.157, 0.347, 13.895], [2.185, 9.259, 14.548], [0.77, 2.76, 17.582], [6.298, 0.81, 12.44], [3.114, 0.921, 19.267], [2.886, 2.053, 15.779], [2.456, 8.005, 16.133], [3.628, 5.487, 10.871], [3.592, 4.831, 19.062], [8.497, 7.799, 19.296], [9.697, 7.614, 17.496], [9.585, 3.827, 15.759], [0.54, 7.871, 19.044], [0.509, 7.772, 16.15], [9.417, 0.625, 16.554], [7.114, 6.328, 15.215], [9.748, 3.948, 17.704], [4.294, 5.76, 17.325], [0.329, 2.584, 20.95], [2.318, 9.374, 17.412]]}, "run_times": ["melt and quench of 2 cells with the learned potential PET-MAD, 64 runs (164 atoms): 2,657 to 6,683 s each on 4 vCPUs (AMD EPYC, Intel Xeon).", "r²SCAN relaxation, 128 runs (164 atoms): 102 to 1,099 s each on 16 vCPUs (AMD EPYC, Intel Xeon).", "HSE06 single point, 4 runs (164 atoms): 450 to 1,037 s each on 16 vCPUs (AMD EPYC, Intel Xeon)."]}